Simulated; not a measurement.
{"formula": "BP", "space_group": "F-43m", "property": "point defect", "of": {"defect": "Si on P's site"}, "method": {"name": "DD-RSH-CAM supercell at one k-point, with the atoms relaxed from where r²SCAN left them after a search in PBEsol, and corrected for its size, with r²SCAN's changes of energy in a larger supercell of 128 atoms", "program": "VASP 6.6.1, with our DFT code for the band gap and the permittivities, and pydefect 0.10.1 for the correction", "known_error": "Four deep acceptors' levels were 0.4 to 1.2 eV deeper than measured; those tests had no larger supercell and no relaxation in the hybrid."}, "notes": ["Charges from +1 to −1 were calculated, in a supercell of 54 atoms whose images lie 9.6 Å apart. There, at one mean-value k-point, away from Γ, VASP relaxed six defect structures with PBEsol, and then, with r²SCAN, the best at each charge that the defect held. A relaxation stops, often at its first step in the second functional, once it is predicted to gain under 4 meV more in the first or 8 meV in the second, and that gain is counted. One that runs out of steps may have up to 50 meV left. The size correction (after Kumagai and Oba) uses a static permittivity of 8.8.", "The remaining notes are on the crystal's structure and ground state.", "The gap in r²SCAN is typically 20 to 30% too narrow, by our tests."], "caution": "Some of these results are doubtful; see the notes after them.", "structure": {"cell": {"a": 4.537}, "sites": [["B", "4a", 0, 0, 0], ["P", "4c", 0.25, 0.25, 0.25]], "relaxed_in": "r²SCAN", "starting_structure": "a measured one from the Crystallography Open Database"}, "values": {}, "ground_state": {"method": "r²SCAN", "program": "our DFT code", "energy_above_hull_meV_per_atom": 0, "magnetic_order": "none"}, "notes_on_the_results": {"notes": ["VASP then relaxed the perfect cell and three of the defect's structures in DD-RSH-CAM, on the same lattice. The perfect cell's atoms hardly moved. The valence-band top is the perfect cell's highest level, moved by r²SCAN's step from its k-point to the true top, and the gap of 2.0 eV is DD-RSH-CAM's by our DFT code. DD-RSH-CAM's share of exact exchange falls from 100% at short range to 11% at long range, which is the inverse of the crystal's electronic permittivity, and is half way between at 0.3 Å.", "With r²SCAN, VASP also relaxed the states that are stable or nearly so in a larger supercell, of 128 atoms whose images lie 12.8 Å apart, and corrected them likewise. That changed their energies by −0.06 eV at +1, 0.00 eV at 0 and −0.01 eV at −1. DD-RSH-CAM wasn't run in that cell, and its energies at those charges are given the same changes.", "Its levels in DD-RSH-CAM aren't settled, since at a charge of +1 and 0 a carrier has a wide orbital, which in so small a cell gains up to 0.2 eV too much by exchange with itself.", "Counting from the valence-band top, the study from r²SCAN's energies, in HSE06's gap of 2.0 eV, has (0/−1) at 0.21 eV. That puts (0/−1) 1.76 eV below HSE06's conduction-band bottom.", "These further numbers aren't settled. By DD-RSH-CAM's own states, at +1, 0 and −1, (+1/0) lies 0.20 eV above the valence-band top, and (0/−1) lies 0.47 eV above the valence-band top. The energy of so spread a hole depends on the cell. At its one k-point, the perfect crystal's highest filled level lies 0.30 eV below the valence-band top, and the hole gains up to 0.25 eV by exchange with itself."]}, "run_times": {"this_property": ["Our DFT code, r²SCAN DFPT permittivity and Born charges with their ground state (2 atoms, 7×7×7 k-mesh, 7×7×7 k-mesh for the density and further k-points of its own for the field's response): 9 s on 4 vCPUs (AMD EPYC).", "Our DFT code, RPA@r²SCAN dielectric matrix at one q-point with its ground state (2 atoms, 16 k-points, 210 empty bands, 150 eV screening cutoff): 2 s on 4 vCPUs (AMD EPYC).", "Our DFT code, DD-RSH-CAM single point (2 atoms, 9×9×9 k-mesh): 4 s on 16 vCPUs (AMD EPYC).", "Our DFT code, DD-RSH-CAM's screened stand-in single point with band energies (2 atoms, 9×9×9 k-mesh, bands at 3 k-points): 12 s on 16 vCPUs (AMD EPYC).", "Our DFT code, r²SCAN single point (2 atoms, 7×7×7 k-mesh): 2 s on 4 vCPUs (AMD EPYC).", "Our DFT code, HSE06 single point with band energies (2 atoms, 9×9×9 k-mesh, bands at 3 k-points): 10 s on 16 vCPUs (AMD EPYC).", "Our DFT code, r²SCAN single point with band energies (2 atoms, 9×9×9 k-mesh, bands at 4 k-points): 2 s on 4 vCPUs (AMD EPYC).", "Our DFT code, r²SCAN DFPT Γ-point phonons, permittivity and Born charges with their ground state (2 atoms, 7×7×7 k-mesh, 7×7×7 k-mesh for the density and further k-points of its own for the field's response): 4 s on 4 vCPUs (AMD EPYC).", "pydefect, finite-size charge corrections, 10 runs: 2 to 3 s each on 4 vCPUs, summing to 21 s.", "Its runs, timed or not, include those on the perfect crystal, and the semilocal search for the defect's structures."]}}